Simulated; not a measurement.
{"formula": "Cu3PS4", "space_group": "Pmn2_1", "property": "vacancy", "of": {"defect": "S vacancy", "site": ["S", "2a", 0, 0.1355, 0.6231], "charge": 0}, "method": {"name": "r²SCAN supercell, relaxed in a fixed cell", "program": "dft", "known_error": "In 25 pure metals the vacancy's energy was 0.3 eV from the measured one on average and up to 1.1 eV off, and five vacancies other than O's in compounds with a gap were 0.2 to 1.1 eV too low; no alloy or metallic compound was checked, and of magnetic compounds only two oxides, whose O vacancies were 0.3 and 0.9 eV too high."}, "notes": ["It is in a supercell of 64 atoms that repeats every 11.3 Å.", "In the compound the chemical potential of S is at most its element's, and wherever it is lower, the vacancy costs less by as much.", "Only the neutral defect was calculated, though in a crystal with a gap a charged one may cost less.", "An element's sites are numbered in the order in which the structure lists them.", "The remaining notes are on the crystal's structure and ground state.", "r²SCAN puts Cu's and Ag's filled d levels too high, so such a compound's gap is typically 0.6 to 1.1 eV too narrow, and can close."], "structure": {"cell": {"a": 7.219, "b": 6.291, "c": 6.039}, "sites": [["Cu", "2a", 0, 0.1514, 0], ["Cu", "4b", 0.247, 0.3248, 0.4923], ["P", "2a", 0, 0.8256, 0.5026], ["S", "2a", 0, 0.1355, 0.6231], ["S", "2a", 0, 0.8213, 0.1581], ["S", "4b", 0.2372, 0.668, 0.6182]], "relaxed_in": "r²SCAN", "starting_structure": "a measured one from the Crystallography Open Database"}, "values": {"formation_energy_with_its_atom_put_in_its_element_eV": 1.78, "the_same_with_no_atom_moved_eV": 2.53, "element_as": "orthorhombic S₈ (space group Fddd)", "change_of_net_moment_muB": 0.0}, "ground_state": {"method": "r²SCAN", "program": "dft", "energy_above_hull_meV_per_atom": 0, "magnetic_order": "none"}, "notes_on_the_results": {"notes": ["Of the sites that DFT relaxed, the cheapest is S1.", "Relaxing moves the nearest atoms: 1 P by 0.23 Å inwards; 3 Cu by 0.54 Å outwards on average. The distances that shorten by 0.4 Å or more, to under 3.6 Å, are 4 Cu–Cu from 3.64 to 3.17 Å, 2 Cu–Cu from 3.77 to 3.32 Å and 1 Cu–S from 3.76 to 3.25 Å.", "The crystal's gap in r²SCAN is 1.39 eV, and the vacancy leaves no level deep in it, and no free electrons or holes. Its filled levels lie in the valence band or near it, so any electrons that it frees have gone there.", "A learned potential (PET-OMat) gave DFT its first guesses. It also pushed the atoms around this vacancy to look for other minima, and the lowest that it reached in that way led DFT to a higher form. From the undistorted crystal, DFT reached the same energy. Also relaxed: S2, 0.07 eV higher (its largest move is Cu's 0.41 Å and its tightest new contact is Cu–Cu at 3.17 Å); S3 from its first guess, 0.19 eV higher (its largest move is Cu's 0.61 Å and its tightest new contact is Cu–Cu at 2.96 Å); S1 from a pushed guess, 0.23 eV higher (its largest move is Cu's 0.99 Å and its tightest new contact is Cu–P at 2.33 Å); S3 from a pushed guess, 0.46 eV higher."]}, "run_times": {"this_property": ["The learned potential PET-OMat, relaxations of a supercell with a vacancy (63 atoms, 3 defect positions): 67 s on 16 vCPUs (AMD EPYC).", "r²SCAN relaxation in a fixed cell, 9 runs (8 k-points): from 80 s (64 atoms, 4 steps) to 4.3 min (63 atoms, 5 steps) on 16 vCPUs (AMD EPYC), summing to 26 min.", "r²SCAN single point, 21 runs (63 atoms): from 30 s (8 k-points) to 4.5 min (8 k-points, spin-polarised) on 16 vCPUs, summing to 37 min.", "r²SCAN single point, 2 runs (16 atoms): 8 s (32 k-points) and 28 s (64 k-points) on 4 vCPUs.", "Together these used 17 vCPU-hours.", "Its runs, timed or not, include those on the perfect crystal, but not any shared ones behind its element's energy."]}}